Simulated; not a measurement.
{"formula": "CoGe2", "space_group": "Cmce", "property": "electric field gradients and quadrupole couplings", "method": {"name": "r²SCAN", "program": "dft", "known_error": "In our tests on 74 crystals, 83 quadrupole couplings of various elements lay typically 10% from the measured ones, and within 25% four times in five, though small ones can be far off."}, "notes": ["The gradients are for atoms at rest. Vzz is the tensor's principal value of largest size. A coupling is the size of eQVzz/h, for the isotope's tabulated quadrupole moment Q (Stone, IAEA, INDC(NDS)-0833, 2021). A site's number counts its element's sites in the structure's order.", "The remaining notes are on the crystal's structure and ground state.", "r²SCAN puts the magnetic metals Cr, Fe and Co too low in energy beside many of their compounds, so one that has been made can seem unstable, most of all where that element is among its competing phases."], "caution": "Some of these results are doubtful; see the notes after them.", "structure": {"cell": {"a": 10.792, "b": 5.607, "c": 5.601}, "sites": [["Co", "8d", 0.117, 0, 0], ["Ge", "8e", 0.25, 0.2482, 0.25], ["Ge", "8f", 0, 0.1587, 0.3416]], "relaxed_in": "r²SCAN", "starting_structure": "a calculated one from the Materials Project"}, "values": {"sites": {"Co": {"Vzz_1e21_V_per_m2": -0.68, "asymmetry": 0.22, "Vzz_axis": "along a (towards a neighbouring Co)", "isotope": "59Co", "quadrupole_coupling_size_MHz": 6.94, "highest_NQR_line_MHz": 1.48}, "Ge1": {"Vzz_1e21_V_per_m2": -2.57, "asymmetry": 0.01, "isotope": "73Ge", "quadrupole_coupling_size_MHz": 12.2, "highest_NQR_line_MHz": 2.03}, "Ge2": {"Vzz_1e21_V_per_m2": -8.01, "asymmetry": 0.54, "isotope": "73Ge", "quadrupole_coupling_size_MHz": 38.0, "highest_NQR_line_MHz": 6.18}}}, "ground_state": {"method": "r²SCAN", "program": "dft", "energy_above_hull_meV_per_atom": 60, "magnetic_order": "none"}, "notes_on_the_results": {"notes": ["At Co, a coarser mesh of k-points changes the gradient by 11%.", "By Löwdin's projections, Co's d orbitals hold 8.04 electrons, and dxy + dx²−y² − (dxz + dyz)/2 − dz² is +0.03, with z along the axis of Vzz. These counts move charge from anions to cations, so they compare only between sites with like neighbours, and to about 0.03 electron. A positive imbalance makes Vzz more positive, but uneven p orbitals, which aren't counted, often outweigh it.", "At Ge1 and Ge2, a coarser mesh of k-points may change the gradient by up to a quarter, or by 0.04 × 10²¹ V/m² where it is small."]}, "run_times": {"this_property": ["r²SCAN single point with electric field gradients, 2 runs (12 atoms): 13 s (560 k-points) and 16 s (1,024 k-points) on 16 vCPUs (AMD EPYC).", "r²SCAN single point (12 atoms, 560 k-points): 17 s on 16 vCPUs (AMD EPYC).", "Together these used 12 vCPU-minutes."]}}